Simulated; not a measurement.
{"formula": "ZnIn2SnO6", "space_group": "R3", "property": "thermal expansion", "method": {"name": "the quasi-harmonic approximation to first order (Grüneisen's relation), by finite displacements in r²SCAN", "program": "The DFT code for the forces and stresses, with our own scripts for the phonons and their sums", "known_error": "In our test of r²SCAN on 31 insulators without moments, mostly simple and all bonded in three dimensions, the mean coefficient near 300 K was typically 9% from the measured one, and nine in ten were within 20%, while the seven whose axes were compared, all uniaxial, were typically 1 × 10⁻⁶/K off along an axis and 4 at worst, which a crystal that expands more may exceed."}, "notes": ["The phonons are frozen waves at 2 special wavevectors, in supercells of up to 20 atoms, with the crystal pulled and pushed by up to 0.8%.", "The modes and the stiffness are kept as at 0 K, so above 300 K a real crystal's coefficient usually rises further than these do.", "The full quasi-harmonic approximation, which lets the crystal soften as it swells and here, as a simplification, takes each frequency as a straight line in the strain, tends to overshoot in insulators.", "The listed modes are at the volume of 0 K, and their Grüneisen parameters are for pressure from all sides. A single mode's is less sure than a group's, above all at a low frequency.", "Left out are defects, melting and other changes of phase, and any anharmonicity beyond the modes' shift with strain.", "A mean coefficient is over the directions, and at one temperature unless a range is named. The bulk moduli are Reuss's bound. Those at 0 and 300 K are the static lattice's at those temperatures' volumes, so they have only the softening that comes from swelling. The modes are grouped by frequency, and their Grüneisen parameters are weighted by heat capacity. Those, the thermal pressures and any compliances are at the volume of 0 K with zero-point motion, and the mean coefficient is the thermal pressure over three times the modulus there.", "Wavevectors q are in the reciprocal axes of the conventional cell.", "The values leave out spin–orbit coupling.", "The remaining notes are on the crystal's structure and ground state.", "The gap of an oxide of Zn, Cd, In or tetravalent Sn in r²SCAN is often half the real one."], "values": {"mean_linear_expansion_at_300_K_1e-6_per_K": 7.5, "expansion_by_axis_at_300_K_1e-6_per_K": {"a": 6.4, "b": 6.4, "c": 9.8}, "thermal_pressure_by_axis_at_300_K_MPa_per_K": {"a": 3.7, "b": 3.7, "c": 3.4}, "compliances_at_0_K_per_TPa": {"S11 + S12": 2.93, "S13": -1.35, "S33": 5.87}, "mean_linear_expansion_by_temperature_1e-6_per_K": {"100 K": 3.2, "200 K": 6.0, "300 K": 7.5, "400 K": 8.2, "500 K": 8.6, "700 K": 9.0, "1000 K": 9.2, "1300 K": 9.3}, "mean_linear_expansion_from_300_to_1000_K_1e-6_per_K": 8.8, "fully_quasi_harmonic_expansion_at_300_K_1e-6_per_K": 7.8, "mean_gruneisen_parameter_at_300_K": 1.31, "mean_frequency_by_third_of_the_modes_cm-1": {"lowest": 136, "middle": 321, "highest": 536}, "gruneisen_parameter_by_third_of_the_modes": {"lowest": 1.4, "middle": 1.1, "highest": 1.4}, "part_of_mean_expansion_by_third_of_the_modes_1e-6_per_K": {"lowest": 3.3, "middle": 2.2, "highest": 2.0}, "thermal_pressure_at_300_K_MPa_per_K": 3.6, "zero_point_swelling_percent_of_volume": 0.67, "volume_at_300_K_Å3_per_atom": 12.18, "density_at_300_K_g_per_cm3": 6.95, "static_bulk_modulus_GPa": 163, "bulk_modulus_at_0_K_GPa": 158, "bulk_modulus_at_300_K_GPa": 155, "heat_capacity_at_constant_pressure_at_300_K_J_per_K_mol_atoms": 19.9, "specific_heat_at_300_K_J_per_g_K": 0.391, "calculated_wavevectors": [{"at": "q = (1/2, 0, 1/2)", "percent_of_zone": 50.0, "modes_as_cm-1_and_gruneisen_parameter": [[83, 2.6], [88, 2.3], [92, 1.2], [113, 0.5], [125, 1.7], [128, 0.7], [167, 2.5], [178, 1.68], [190, 1.81], [213, 1.09], [223, 0.94], [240, 0.75], [257, 0.89], [279, 0.85], [296, 0.97], [330, 0.96], [355, 1.05], [382, 0.96], [420, 1.4], [423, 1.49], [427, 1.61], [450, 1.69], [470, 1.43], [488, 1.46], [506, 1.49], [546, 1.35], [589, 1.2], [604, 1.44], [627, 1.28], [632, 1.22]]}, {"at": "q = (0, 1/2, 1)", "percent_of_zone": 50.0, "modes_as_cm-1_and_gruneisen_parameter": [[88, 0.8], [102, 2.6], [106, 0.8], [117, 0.7], [125, 1.1], [133, 1.5], [155, 1.3], [161, 0.8], [177, 1.05], [190, 1.79], [230, 1.63], [247, 1.32], [278, 0.95], [295, 1.08], [314, 1.2], [332, 0.94], [347, 0.76], [352, 1.04], [397, 1.46], [427, 1.35], [456, 1.69], [462, 1.47], [484, 1.5], [500, 1.48], [529, 1.41], [545, 1.27], [568, 1.44], [587, 1.25], [619, 1.33], [637, 1.18]]}]}, "structure": {"cell": {"a": 5.398, "c": 14.326}, "sites": [["Zn", "3a", 0, 0, 0], ["In", "3a", 0, 0, 0.2199], ["In", "3a", 0, 0, 0.7235], ["Sn", "3a", 0, 0, 0.5121], ["O", "9b", 0.012, 0.7118, 0.6112], ["O", "9b", 0.0198, 0.3137, 0.1135]], "relaxed_in": "r²SCAN", "starting_structure": "a calculated one from the Alexandria database"}, "ground_state": {"method": "r²SCAN", "program": "dft", "energy_above_hull_meV_per_atom": 40, "magnetic_order": "none"}, "notes_on_the_results": {"notes": ["As a check, a set that samples the zone more coarsely (one special wavevector, in a supercell of 20 atoms) gives a mean coefficient of 8.0 × 10⁻⁶/K and a mean Grüneisen parameter of 1.41, both at 300 K. Along an axis the two sets' coefficients differ by up to 0.6 × 10⁻⁶/K. Both sets were chosen by the learned potentials PET-OMAD and PET-MAD, which give 12.3 and 7.7 × 10⁻⁶/K for the mean coefficient at 300 K, on structures that the potentials relaxed and DFT didn't.", "In the coarser set of wavevectors, the Grüneisen parameters of the groups of modes differ by up to 0.26, and their mean frequencies by up to 2%.", "No mode at these wavevectors has a negative Grüneisen parameter.", "In DFT the crystal has no imaginary mode at the wavevectors that were calculated for these numbers, near the volume that zero-point motion gives it. It is stable throughout the zone in the learned potentials PET-OMAD, PET-MAD and PET-OMat, on structures that the potentials relaxed and DFT didn't.", "A separate calculation of its harmonic spectrum, by frozen waves, found no imaginary mode at its own wavevectors."]}, "run_times": {"this_property": ["The learned potential PET-OMAD, relaxation, and quasi-harmonic phonons in supercells (10-atom unit cell): 66 s on 4 vCPUs (AMD EPYC).", "The learned potential PET-MAD, relaxation, and quasi-harmonic phonons in supercells (10-atom unit cell): 87 s on 4 vCPUs (AMD EPYC).", "The learned potential PET-OMat, relaxation, and quasi-harmonic phonons in supercells (10-atom unit cell): 65 s on 4 vCPUs (AMD EPYC).", "r²SCAN single point, 28 runs (10 atoms, 6×6×6 k-mesh): 10 to 21 s each on 4 vCPUs, summing to 6.4 min.", "r²SCAN single point, 288 runs (20 atoms): from 7 s to 39 s (both of those: 108 k-points) on 16 vCPUs, summing to 60 min.", "Together these used 17 vCPU-hours."]}}